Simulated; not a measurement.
{"property": "XPS core-level shifts at a defect", "host": "wurtzite GaN", "formula": "GaN", "space_group": "P6_3mc", "defect": "Mg on a site of Ga next to O on a site of N", "symbol": "Mg_Ga–O_N(0)", "charge": 0, "series": ["Core-level shifts of O in wurtzite GaN", "Core-level shifts of Mg in wurtzite GaN", "Core-level shifts of the host's atoms around a guest on a site of Ga next to O on a site of N in wurtzite GaN"], "method": "Every value is calculated by DFT, and not measured, in the plane-wave PAW program VASP 6.6.1. The cell has 156 sites, on a lattice from r²SCAN in our DFT code, with one mean-value k-point, a cutoff of 410 eV, a finer grid for the density than usual and the PAW files Ga_d_GW, Mg_GW, N and O. The start is the lowest state of this charge in an earlier search of many sites, shapes and spins, in r²SCAN and HSE06. Its relaxation is in the meta-GGA r²SCAN, as a closed shell. That state's bonds, charges and core levels are used to choose at most three atoms, within 5.5 Å of the defect. On that structure, r²SCAN, the screened hybrid HSE06 and the GGA PBEsol give each one's binding energy as the difference of two total energies (ΔSCF), without and with a whole core hole. Its electron leaves the cell, the valence electrons relax, and the atoms and the other core electrons are held. The hole has no spin, and there is no spin–orbit coupling. Such an energy holds a constant of the PAW file, so only its shift is given, from a reference in the same supercell. Our own code aligns each cell with the perfect one by its far atoms' core levels, and takes out the potential of a charged defect's images, as Kumagai and Oba's point charges (Phys. Rev. B 89, 195205) in the crystal's calculated static permittivity. Bader charges are from critic2, with the smooth valence density summed in the whole density's basins, so they can differ from all-electron ones. The warm-ups start from neutral atoms' density, which in a charged cell draws a harmless warning from VASP's mixer (BRMIX).", "definitions": "A positive shift is to a higher binding energy. It's that between two peaks of one sample, with one Fermi level, in the limit of few defects. A defect that moves the Fermi level also moves all the peaks together, which isn't counted. A charged defect's own potential is counted, with no screening by free carriers or by a nearby defect of the other sign. The initial-state part is from the Kohn–Sham core level in the ground state, and the screening part is the rest, which is negative where the electrons screen the hole better than at the reference. The final state is the one that an SCF with a closed shell reached, and there are no satellites, widths or intensities. Few atoms lie beside a dilute defect, so a shift doesn't show that its peak could be seen. A small v is a vacancy.", "lab_check": "This method missed its lab check, whose mark was a mean miss of 25%. On 36 shifts of a host's atom with one or two known bonds changed, r²SCAN's mean miss was 0.63 eV, or 56% of the measured shifts' mean size (59% in HSE06 and 52% in PBEsol). Of the 34 that were measured at 0.3 eV or more, it gave 33 the right sign and 1 almost no shift, but it gave the smaller shift of Si–H in silicon the wrong sign. All are lines of O, C, Si, Ge or As, so no metal's line was checked, and none was measured at a lone defect in a bulk crystal. They are of the same bond at a surface, at an interface or in a film, where its strain, screening and charge differ. Our shift was too large in 13 of the 14 where our defect was charged (mostly O–H), and too small in 15 of the 22 where it was neutral. On 6 shifts between two forms of a guest, mostly in heavily doped or implanted samples, r²SCAN's mean miss was 2.55 eV (89%), with every sign right. Most of that miss is from two shifts in SiO₂ between forms of opposite charge, which it made about 2.5 times too large.", "known_error": "In our tests in r²SCAN, a cell about twice as large moved 35 shifts at 16 charged defects by a mean 0.02 eV (1.5% of their mean size) and at most 0.08, and 12 shifts at 6 neutral ones by a mean 0.04 eV (6%) and at most 0.15, at a deep defect in silicon. A cutoff of 600 eV with harder PAW files for the light elements moved 20 shifts by a mean 0.01 eV (0.7%). Like atoms' core levels in the perfect cells differ by up to 0.04 eV, and mostly by under 0.01, so a shift of under 0.1 eV means little. Searching 61 defects again, with three times the random moves, found a lower state at 7 of their 183 stable charges (4%).", "notes": ["In our test on one pair of gas molecules, the frozen core of this PAW file for Mg made the Mg 2p shift 13% larger than all-electron ΔSCF's in PySCF."], "lines": [{"line": "O 1s", "atom": "O1", "which": "the defect's own O", "neighbours_in_r²SCAN": "3 Ga at 1.99 to 2.00 Å and 1 Mg at 2.05 Å", "Bader_charge_in_r²SCAN_e": -1.38, "against": "the line of O_N(+1) in the same crystal", "shift_eV": {"r²SCAN": -0.56, "HSE06": -0.59, "PBEsol": -0.57}, "agreement_between_methods": "The three methods agree on the sign. They span 0.03 eV, or 5% of their mean size.", "parts_in_r²SCAN_eV": {"initial_state": -0.79, "screening": 0.23}, "alignment_and_images_included_in_r²SCAN_eV": -0.36, "reference_sites_in_r²SCAN": [{"neighbours": "4 Ga at 2.03 to 2.04 Å", "Bader_charge_e": -1.32}]}, {"line": "Mg 2p", "atom": "Mg2", "which": "the defect's own Mg", "neighbours_in_r²SCAN": "3 N at 2.01 to 2.03 Å and 1 O at 2.05 Å", "Bader_charge_in_r²SCAN_e": 1.63, "against": "the line of Mg_Ga(-1) in the same crystal", "shift_eV": {"r²SCAN": 0.95, "HSE06": 0.98, "PBEsol": 0.92}, "agreement_between_methods": "The three methods agree on the sign. They span 0.06 eV, or 6% of their mean size.", "parts_in_r²SCAN_eV": {"initial_state": 0.87, "screening": 0.08}, "alignment_and_images_included_in_r²SCAN_eV": 0.33, "reference_sites_in_r²SCAN": [{"neighbours": "4 N at 2.03 to 2.04 Å", "Bader_charge_e": 1.62}]}, {"line": "N 1s", "atom": "N6", "which": "the N whose bonds the defect changes most, or one of several such, which is on or near a site of its own, 2.0 Å from the nearest part of the defect", "neighbours_in_r²SCAN": "3 Ga at 1.91 to 1.92 Å and 1 Mg at 2.01 Å", "Bader_charge_in_r²SCAN_e": -1.73, "against": "the line of N in the perfect crystal", "shift_eV": {"r²SCAN": -0.64, "HSE06": -0.66, "PBEsol": -0.64}, "agreement_between_methods": "The three methods agree on the sign. They span 0.02 eV, or 3% of their mean size.", "parts_in_r²SCAN_eV": {"initial_state": -0.77, "screening": 0.13}, "alignment_and_images_included_in_r²SCAN_eV": -0.02, "reference_sites_in_r²SCAN": [{"neighbours": "4 Ga at 1.95 Å", "Bader_charge_e": -1.61}]}], "structure_in_r²SCAN": {"shape": "One O lies on a 4-fold site of N, with 3 Ga at 1.99 to 2.00 Å and 1 Mg at 2.05 Å. One Mg lies on a 4-fold site of Ga, with 3 N at 2.01 to 2.03 Å and 1 O at 2.05 Å. Those two atoms are 2.05 Å apart.", "largest_force_eV_per_Å": 0.02, "triplet_above_the_closed_shell_at_this_structure_and_k_point_eV": 3.12, "nearest_and_most_shifted_atoms": {"columns": "atom, x, y and z (Å from the defect's middle), Bader charge (e), and initial-state shift (eV; Ga 2p, Mg 2p, N 1s and O 1s) from its own site in the perfect crystal, or for one of the defect's own atoms from its reference", "rows": ["O1 -0.839 -0.484 -0.328 -1.38 -0.79", "Mg2 0.839 0.484 0.328 +1.63 +0.87", "Ga3 -2.416 0.509 0.361 +1.65 +0.44", "Ga4 -0.765 -2.345 0.362 +1.65 +0.44", "Ga5 -0.765 -0.441 -2.327 +1.65 +0.44", "N6 2.484 -0.482 -0.319 -1.73 -0.77", "N7 0.825 2.391 -0.318 -1.73 -0.77", "N8 0.825 0.475 2.355 -1.72 -0.72", "N9 -3.946 -0.445 -0.298 -1.61 +0.16", "N10 -2.357 -3.195 -0.297 -1.61 +0.16", "N11 -2.354 0.483 -2.878 -1.61 +0.18", "N12 -0.758 -2.280 -2.877 -1.62 +0.18", "Ga13 2.449 -0.449 -2.231 +1.61 -0.15", "Ga14 0.836 2.345 -2.230 +1.61 -0.15", "N15 -2.343 0.474 2.289 -1.61 +0.15", "N16 -0.761 -2.267 2.289 -1.61 +0.15", "Ga17 2.414 3.239 0.339 +1.61 -0.20", "Ga18 4.014 0.467 0.337 +1.61 -0.19"]}, "references": {"Mg_Ga(-1)": "One Mg lies on a 4-fold site of Ga, with 4 N at 2.03 to 2.04 Å.", "O_N(+1)": "One O lies on a 4-fold site of N, with 4 Ga at 2.03 to 2.04 Å."}, "primitive_cell_Å": ["3.1839 0.0000 0.0000", "-1.5920 2.7574 0.0000", "0.0000 0.0000 5.1846"], "supercell_matrix": [[3, -1, 1], [-2, -3, 2], [1, -2, -2]], "nearest_image_Å": 12.6}, "run_times": ["r²SCAN relaxation in VASP, with core levels and a triplet's single point, 3 runs (156 atoms): 853 to 1,274 s each on 16 vCPUs (AMD EPYC, Intel Xeon).", "r²SCAN relaxation of the perfect cell in VASP, with core levels (156 atoms): 701 s on 16 vCPUs (AMD EPYC).", "r²SCAN single point in VASP, and its Bader charges in critic2, 4 runs (156 atoms): 590 to 937 s each on 16 vCPUs (AMD EPYC).", "r²SCAN single points without a core hole and with each, in VASP, from a semilocal warm-up, 4 runs (156 atoms): 970 to 1,898 s each on 16 vCPUs (AMD EPYC).", "HSE06 single point without a core hole, in VASP, from a semilocal warm-up, 4 runs (156 atoms): 2,170 to 3,329 s each on 16 vCPUs (AMD EPYC, Intel Xeon).", "HSE06 single point with a core hole, in VASP, from a semilocal warm-up, 6 runs (156 atoms): 1,786 to 3,737 s each on 16 vCPUs (AMD EPYC, Intel Xeon).", "PBEsol single points without a core hole and with each, in VASP, from a semilocal warm-up, 4 runs (156 atoms): 486 to 1,212 s each on 16 vCPUs (AMD EPYC).", "PBEsol single point without a core hole, in VASP, from a semilocal warm-up (156 atoms): 181 s on 16 vCPUs (Intel Xeon)."]}